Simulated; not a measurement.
{"formula": "MgAlCrS4", "space_group": "Imma", "property": "lattice thermal conductivity", "of": {"temperature_K": 600}, "method": {"name": "the phonons' Boltzmann equation with three-phonon, four-phonon and isotope scattering but none by spins, and wave-like tunnelling between branches, on forces from r²SCAN", "program": "The DFT code, phono3py 4.13 and FourPhonon 1.3, with our own scripts for the force constants", "known_error": "In our test of r²SCAN near 300 K on 44 crystals that are bonded in three dimensions, it lay typically 13% above single crystals' measured values and 50% above polycrystals', and one in ten was off by a factor of 2. None of those was a metal or a magnet, or held hydrogen."}, "notes": ["The crystal is taken as perfectly ordered, and any mixing of its elements on one kind of site, as in a solid solution, would usually lower the conductivity, and greatly if their masses differ widely.", "The conductivity is a mean over directions, for the perfect lattice as it is at 0 K, whether or not that survives to this temperature.", "The force constants were fitted to the forces in 50 randomly displaced supercells, with Born charges found by perturbation theory with PBEsol+U, on the crystal as relaxed in that, with a U of 2.8 eV on Cr.", "The forces are those of the antiferromagnetic state that was calculated, at 0 K. Heat that the spins carry is left out, and so is their scattering of phonons. That scattering would lower the lattice's part, above all where the spins are disordered. In our test at 300 K, MnF₂, MnO and MnTe, and NiO and Fe₂O₃ with a U, came out at 0.7 to 1.4 times their measured conductivities, but Cr₂O₃ at 3.4 times.", "The strongest bonds set the cubic forces' share, which says little of a loosely held atom.", "The carriers' medians are weighted by the heat that each mode carries, and that of the free path needn't be the product of the other two. These medians follow whichever modes still carry the heat, so more scattering can raise them.", "Branches are counted from the lowest at each wavevector.", "The phonons' mesh has 490 wavevectors, and a listed mode's share of the heat is that of all its equivalent wavevectors together. The modes nearest Γ also stand for the longer waves that the mesh misses, so their shares, and those of the lowest frequencies, depend on the mesh.", "Tunnelling between branches is in the conductivity, and is left out of the shares of the heat and of the medians.", "An element's sites are numbered in the order in which the structure lists them.", "The heat capacity and the diffusivity too are the vibrations' alone.", "Wavevectors q are in the reciprocal axes of the conventional cell.", "The remaining notes are on the crystal's structure and ground state.", "r²SCAN can choose the wrong magnetic order, or give one to a crystal that really has none."], "caution": "The crystal's structure or ground state is in some doubt; see the notes after the results.", "values": {"conductivity_W_per_m_K": 6.9, "conductivity_by_axis_W_per_m_K": {"a": 6.3, "b": 7.5, "c": 6.8}, "isotopically_pure_conductivity_W_per_m_K": 6.9, "conductivity_in_100_nm_grains_W_per_m_K": 4.5, "conductivity_by_axis_within_one_100_nm_grain_W_per_m_K": {"a": 4.2, "b": 4.9, "c": 4.3}, "frequency_below_which_heat_is_carried_in_100_nm_grains_cm-1": {"50%": 89, "90%": 248}, "percent_of_heat_by_the_lowest_three_branches_in_100_nm_grains": 67, "lattice_thermal_diffusivity_mm2_per_s": 3.2, "isochoric_heat_capacity_MJ_per_m3_K": 2.12, "heat_carriers": {"median_free_path_nm": 41, "median_speed_km_per_s": 3.7, "median_lifetime_ps": 10, "percent_of_heat_capacity_that_carries_half_the_heat": 0.78}, "frequency_below_which_heat_is_carried_cm-1": {"50%": 68, "90%": 201}, "percent_of_heat_by_frequency_cm-1": {"0 to 50": 33, "50 to 100": 39, "100 to 150": 11, "150 to 200": 7, "200 to 250": 4, "250 to 300": 4, "over 300": 2}, "percent_of_heat_by_branch": {"1": 21, "2": 36, "3": 21, "4": 1, "5": 2, "6": 3, "7 to 42": 15}, "modes_that_carry_the_most_heat": [{"branch": 3, "at": "q = (0, 1/7, 0)", "equivalent_wavevectors": 2, "frequency_cm-1": 47, "speed_km_per_s": 6.9, "lifetime_ps": 35, "percent_of_heat": 3.1}, {"branch": 2, "at": "q = (0, 1/7, 0)", "equivalent_wavevectors": 2, "frequency_cm-1": 28, "speed_km_per_s": 4.2, "lifetime_ps": 83, "percent_of_heat": 2.7}, {"branch": 2, "at": "q = (1/7, 0, 0)", "equivalent_wavevectors": 2, "frequency_cm-1": 29, "speed_km_per_s": 4.3, "lifetime_ps": 78, "percent_of_heat": 2.7}, {"branch": 2, "at": "q = (1/7, 1/7, 1/5)", "equivalent_wavevectors": 8, "frequency_cm-1": 48, "speed_km_per_s": 4.1, "lifetime_ps": 27, "percent_of_heat": 2.6}, {"branch": 2, "at": "q = (1/7, 1/7, 0)", "equivalent_wavevectors": 4, "frequency_cm-1": 39, "speed_km_per_s": 4.0, "lifetime_ps": 50, "percent_of_heat": 2.6}, {"branch": 2, "at": "q = (0, 0, 1/5)", "equivalent_wavevectors": 2, "frequency_cm-1": 28, "speed_km_per_s": 4.2, "lifetime_ps": 76, "percent_of_heat": 2.5}, {"branch": 1, "at": "q = (0, 0, 1/5)", "equivalent_wavevectors": 2, "frequency_cm-1": 28, "speed_km_per_s": 4.1, "lifetime_ps": 78, "percent_of_heat": 2.4}, {"branch": 1, "at": "q = (1/7, 1/7, 0)", "equivalent_wavevectors": 4, "frequency_cm-1": 39, "speed_km_per_s": 4.0, "lifetime_ps": 43, "percent_of_heat": 2.2}], "heat_capacity_weighted_anharmonic_linewidth_percent_of_frequency": 1.9, "cubic_forces_at_classical_thermal_displacements_percent_of_harmonic": 24, "four_phonon_percent_of_heat_carrying_phonons_scattering": 8, "tunnelling_percent_of_conductivity": 7}, "structure": {"cell": {"a": 7.168, "b": 7.218, "c": 10.189}, "sites": [["Mg", "4e", 0, 0.25, 0.6266], ["Al", "4c", 0.25, 0.25, 0.25], ["Cr", "4a", 0, 0, 0], ["S", "8h", 0, 0.0246, 0.2379], ["S", "8i", 0.2263, 0.25, 0.013]], "relaxed_in": "r²SCAN", "starting_structure": "a calculated one from the Materials Project"}, "ground_state": {"method": "r²SCAN", "program": "dft", "energy_above_hull_meV_per_atom": 5, "magnetic_order": "antiferromagnetic"}, "notes_on_the_results": {"notes": ["The conductivity would be 9% higher without four-phonon scattering, and unchanged in the relaxation-time approximation.", "Our own correction for the longest sound waves, which phono3py's mesh samples poorly, gives 14% of the conductivity.", "The grains' walls are taken to scatter every phonon. The conductivity in grains includes 0.46 W/(m K) of tunnelling, which was calculated again with the walls' scattering added to the modes' widths. The values by axis within one grain include tunnelling.", "Tunnelling isn't calculated again for the mean values without four-phonon scattering and with one isotope of each element, but is held at 0.45 W/(m K).", "By the fitted force constants, the lowest optical mode at Γ is 136 cm⁻¹, with 47% of its kinetic energy on S (39% on S1) and 44% on Cr; and the lowest mode of the waves that double the cell, at q = (1/2, 0, 1/2), is 70 cm⁻¹, moving the atoms mostly along b, with 54% of its kinetic energy on S (34% on S2 and 19% on S1) and 32% on Cr. A mode can be low because its atoms are heavy, so these shares needn't show which atom is held most loosely.", "A separate calculation of its harmonic spectrum, by frozen waves, found no imaginary mode at its own wavevectors.", "The remaining notes are on the crystal's structure and ground state.", "Without a U, the gap in r²SCAN of a compound with moments on an open d shell can be several times too narrow."]}, "run_times": {"this_property": ["Drawing of randomly displaced supercells: 2 s on 4 vCPUs (Intel Xeon).", "r²SCAN single point, 54 runs (spin-polarised): from 22 s (84 atoms, 4 k-points) to 2.6 min (140 atoms, 12 k-points) on 16 vCPUs, summing to 46 min.", "PBEsol+U single point (28 atoms, 24 k-points, spin-polarised): 17 s on 4 vCPUs (AMD EPYC).", "PBEsol+U single point (28 atoms, 90 k-points, spin-polarised): 15 s on 16 vCPUs (AMD EPYC).", "PBEsol+U relaxation (28 atoms, 24 k-points, spin-polarised, 6 steps): 15 s on 16 vCPUs (AMD EPYC).", "PBEsol+U single point with band energies, 3 runs (28 atoms, 90 k-points, spin-polarised): from 12 s (bands at 7 k-points) to 26 s (bands at 43 k-points) on 16 vCPUs (AMD EPYC), summing to 56 s.", "PBEsol+U DFPT permittivity and Born charges with their ground state (28 atoms, 36 k-points, further k-points of its own for the field's response, spin-polarised): 1.9 min on 16 vCPUs (AMD EPYC).", "phono3py and FourPhonon, phonon Boltzmann transport with three-phonon scattering and randomly sampled four-phonon processes, after a fit of force constants to given forces (14 atoms, 490 three-phonon q-points): 3.2 min on 16 vCPUs (Intel Xeon).", "Together these used 14 vCPU-hours."]}}